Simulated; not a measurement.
{"formula": "PtAu2In6", "space_group": "Immm", "property": "relaxed structure and formation energy", "method": {"name": "r²SCAN", "program": "dft", "known_error": "On alloys and other crystals with few anions or none in our tests, it missed measured formation enthalpies by 0.05 eV per atom and volumes by 1.5% on average. Its competing phases and elements may have used one too. Put on one zero, their energies agreed within 0.13 meV per atom in nine of ten, but about one magnetic run in fifty ended in another state."}, "notes": ["A learned potential took the relaxation's first steps, and DFT finished it. No distortion of lower symmetry was looked for, except any that an order of spins or orbitals brings, so the crystal may be unstable against one.", "The values with spin–orbit coupling rest on a further run, with no atom moved. All the others leave it out.", "The hull is built from a list of measured and predicted phases of these elements, in the same method. Most of those were relaxed by a learned potential and then loosely by DFT, which in a few left the potential's cell as it was.", "In our tests the cohesive energies of 22 transition metals missed by 0.4 eV per atom on average, and a compound carries its elements' errors in proportion.", "The states at the Fermi level are averaged over about 0.1 eV.", "A label such as In1 counts that element's sites, in the structure's order.", "The formation energy is relative to fcc Pt, fcc Au and tetragonal In.", "Our list of phases has no other structure of this formula, so none was compared."], "values": {"formation_energy_eV_per_atom": -0.419, "energy_above_hull_meV_per_atom": 0, "cohesive_energy_eV_per_atom": 3.41, "band_gap_eV": 0.0, "states_at_fermi_level_per_eV_per_atom": 0.31, "unenhanced_sommerfeld_coefficient_mJ_per_K2_per_mol_of_atoms": 0.72, "density_g_per_cm3": 10.29, "volume_Å3_per_atom": 22.91, "magnetic_order": "none", "formation_energy_with_spin_orbit_eV_per_atom": -0.428, "band_gap_with_spin_orbit_eV": 0.0, "states_at_fermi_level_with_spin_orbit_per_eV_per_atom": 0.31, "dimensions_of_bonding": 3, "is_polar": false, "nearest_neighbours_Å": {"Pt–In": 2.77, "Au–In": 2.83}, "neighbours": {"Pt": "8 In (4 at 2.77 and 4 at 2.79 Å) [cube]", "Au": "8 In (4 at 2.83 and 4 at 2.84 Å) [cube]", "In1": "2 Pt at 2.79 Å, 2 Au at 2.84 Å and 6 In (1 at 3.15, 4 at 3.22 and 1 at 3.35 Å)", "In2": "1 Pt at 2.77 Å, 3 Au (2 at 2.83 and 1 at 2.84 Å) and 6 In at 3.20 to 3.31 Å"}, "lowest_mixture_of_other_formulas": [{"formula": "PtAuIn4", "space_group": "P4/mmm", "share_of_atoms": 0.667, "formation_energy_eV_per_atom": -0.465, "structure_is_from": "Alexandria"}, {"formula": "AuIn2", "space_group": "Fm-3m", "share_of_atoms": 0.333, "formation_energy_eV_per_atom": -0.312, "structure_is_from": "the Materials Project"}], "energy_above_that_mixture_meV_per_atom": -6}, "structure": {"cell": {"a": 4.596, "b": 6.503, "c": 13.797}, "sites": [["Pt", "2a", 0, 0, 0], ["Au", "4i", 0, 0, 0.3336], ["In", "4h", 0, 0.2579, 0.5], ["In", "8l", 0, 0.246, 0.1636]], "relaxed_in": "r²SCAN", "before_relaxation": {"source": "a guess, made by putting other elements into another crystal's structure, and relaxing or resizing it with learned potentials", "space_group": "Immm", "cell": {"a": 4.607, "b": 6.54, "c": 13.8}, "sites": [["Pt", "2a", 0, 0, 0], ["Au", "4i", 0, 0, 0.3328], ["In", "4h", 0, 0.2577, 0.5], ["In", "8l", 0, 0.2472, 0.1629]]}}, "notes_on_the_results": {"notes": ["The relaxed crystal is itself among the listed phases, one built by analogy with a form of PtAu₂Al₆.", "No lower state came from starting with parallel spins."]}, "run_times": {"relaxation_and_ground_state": ["The learned potential PET-MAD, first guess at the structure, which DFT may not use (9 atoms): 10 s on 4 vCPUs (Intel Xeon).", "r²SCAN single point, 5 runs (9 atoms): from 15 s (160 k-points, light settings) to 39 s (480 k-points) on 4 vCPUs (AMD EPYC), summing to 1.8 min.", "r²SCAN relaxation (9 atoms, 192 k-points, 4 steps): 11 s on 16 vCPUs (AMD EPYC).", "r²SCAN single point with band energies (9 atoms, 240 k-points, bands at 175 k-points): 12 s on 16 vCPUs (AMD EPYC).", "r²SCAN single point with density of states (9 atoms, 135 k-points, 1,080-point k-mesh for the density of states): 12 s on 16 vCPUs (AMD EPYC).", "r²SCAN+SOC single point with density of states (9 atoms, 135 k-points, 1,080-point k-mesh for the density of states): 48 s on 16 vCPUs (AMD EPYC).", "Together these used 30 vCPU-minutes."]}}